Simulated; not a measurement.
{"formula": "FeMo2S4", "space_group": "C2/c", "property": "refractive index and optical absorption", "method": {"name": "r²SCAN by independent particles, moved to HSE06's gap, without excitons, local fields, phonons or spin–orbit coupling", "program": "dft", "known_error": "We have no test on magnets, and in our tests on 54 other crystals with direct gaps over 1.2 eV, it missed the refractive index measured below the gap by 3% on average."}, "notes": ["HSE06 can open a false gap in a magnetic chalcogenide, pnictide or intermetallic compound of V, Cr, Fe, Co or Ni that is really a metal, or make a real gap far too wide: in one of our tests three times the measured one.", "The onsets share the error of HSE06's gap. In our tests on 44 magnetic insulators of 3d metals, HSE06 missed the measured gap, mostly an edge of absorption, by 0.7 eV on average, and was usually too wide.", "The remaining notes are on the crystal's structure and ground state.", "r²SCAN's large moments can open a gap in a chalcogenide or pnictide of Fe, Co or Ni that is really a metal, as FeSe is, though a real gap may also be over twice as wide.", "r²SCAN can choose the wrong magnetic order, or give one to a crystal that really has none.", "r²SCAN puts the magnetic metals Cr, Fe and Co too low in energy beside many of their compounds, so this crystal's energy above the hull may be too high."], "caution": "Some of these results are doubtful; see the notes after them.", "values": {"refractive_index_at_long_wavelengths": 4.01, "electronic_permittivity": 16.1, "refractive_index_at_589_nm": 4.29, "refractive_index_at_589_nm_by_polarisation": {"at 41° from c": 3.64, "at 16° from a": 4.09, "along b": 5.09}, "birefringence_at_long_wavelengths": 0.636, "birefringence_at_589_nm": 1.45, "abbe_number": null, "onset_of_direct_absorption_at_1_per_μm_eV": 1.17, "onset_above_band_gap_eV": 0.06, "onset_of_direct_absorption_at_10_per_μm_eV": 1.33, "direct_absorption_at_589_nm_per_μm": 25, "efficiency_of_an_ideal_solar_cell_0.5_μm_thick_by_direct_absorption_percent": 30.9}, "structure": {"cell": {"a": 11.9, "b": 6.557, "c": 13.024, "beta": 114.92}, "sites": [["Fe", "8f", 0.241, 0.1232, 0.2496], ["Mo", "8f", 0.0897, 0.1512, 0.9923], ["Mo", "8f", 0.0985, 0.4009, 0.4939], ["S", "8f", 0.0177, 0.1283, 0.1344], ["S", "8f", 0.0387, 0.3807, 0.6466], ["S", "8f", 0.2348, 0.133, 0.8872], ["S", "8f", 0.2471, 0.3797, 0.3948]], "relaxed_in": "r²SCAN", "starting_structure": "a measured one from the Crystallography Open Database"}, "ground_state": {"method": "r²SCAN", "program": "dft", "energy_above_hull_meV_per_atom": 69, "magnetic_order": "antiferromagnetic"}, "notes_on_the_results": {"notes": ["Every transition is moved up by 0.76 eV, which makes the least direct gap 1.17 eV, as in HSE06. The band gap in HSE06 is 1.11 eV, and without phonons nothing is absorbed between the two.", "The transition across r²SCAN's least direct gap, at Γ, is weak: its Kane energy 2|p|²/m is 0.32 eV, as a mean over polarisations. The first transition at that point whose mean Kane energy is 1 eV or more lies 1.60 eV higher.", "Some polarisation reaches 1 per μm at 1.17 eV, and at 1.28 eV all of them do, a spread of 0.11 eV. The first polarisation lies at 40° from a and the last along b, 90° apart.", "Up to 8 eV, the mean ε₂, smoothed, has a peak of 16 at 2.9 eV.", "Light of 589 nm lies above the direct gap, so the index there is the real part of a complex one, which we haven't tested and which can change fast with the wavelength. The mean index doesn't rise from 656 nm to 486, where it is 4.36 and 4.13, so it has no Abbe number.", "Sunlight (AM1.5G) offers 44.0 mA/cm² above the band gap of 1.11 eV, of which a film 500 nm thick on a mirror, with no reflection at its front, absorbs 41.0 by direct transitions. With only the radiative loss of a perfect absorber with that gap, a film's efficiency would be 30.9%. That is as uncertain as the absorption near the edge.", "The shift exceeds the gap that it corrects, so the strength of the absorption near the edge is uncertain. Where that absorption is strong, the index is uncertain too, even at long wavelengths. In a magnet one shift for all transitions is crude, and those within an ion's own shell, which colour many such crystals, are missing.", "The remaining notes are on the crystal's structure and ground state.", "The crystal's relaxation began in space group Cc with 28 atoms in the primitive cell, and ended within 0.03 Å of the higher symmetry of space group C2/c."]}, "run_times": {"this_property": ["HSE06 single point with band energies (28 atoms, 15 k-points, bands at 8 k-points, spin-polarised): 6.4 min on 16 vCPUs (AMD EPYC).", "r²SCAN single point with independent-particle optics, 2 runs (28 atoms, 100 k-points, spin-polarised): 4.0 min (1 k-point for the optics, 93 empty bands) and 63 min (154 empty bands) on 16 vCPUs (AMD EPYC).", "Together these used 20 vCPU-hours."]}}